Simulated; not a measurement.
{"formula": "Y2FePt3Ge4", "space_group": "P-4m2", "property": "magnetic ground state among collinear orders", "method": {"name": "r²SCAN", "program": "dft", "known_error": "On metals of V to Ni other than oxides and halides in our tests, it told rightly whether a magnet has a net moment or is an antiferromagnet in 82 of 96, made strong magnets' net moments 14% too large on average, and gave moments to 13 of 22 that have no magnetic order. Its competing phases and elements may have used any of our builds. Put on one zero, their energies agreed within 0.13 meV per atom in nine of ten, but about one magnetic run in fifty ended in another state."}, "notes": ["The moments are spins alone, and a site's is that within a sphere whose radius is about 0.4 of its atom's shortest bond.", "A label such as Ge3 counts that element's sites, in the structure's order.", "The values with spin–orbit coupling rest on a further run, with no atom moved and the spins started along c. All the others leave it out.", "r²SCAN puts the magnetic metals Cr, Fe and Co too low in energy beside many of their compounds, so one that has been made can seem unstable, most of all where that element is among its competing phases.", "Plain r²SCAN's moments in the antiferromagnetic metals that we tested were about right where the measured ones are large, but 1 to 2 μB too high where those are about 2 μB or less. Plain r²SCAN also gives moments, small or large, to many metals that have no magnetic order."], "caution": "Some of these results are doubtful; see the notes after them.", "structure": {"cell": {"a": 4.133, "c": 10.609}, "sites": [["Y", "2g", 0, 0.5, 0.2439], ["Fe", "1a", 0, 0, 0], ["Pt", "1b", 0.5, 0.5, 0], ["Pt", "2g", 0, 0.5, 0.636], ["Ge", "1c", 0.5, 0.5, 0.5], ["Ge", "1d", 0, 0, 0.5], ["Ge", "2g", 0, 0.5, 0.8667]], "relaxed_in": "r²SCAN", "starting_structure": "a calculated one from the Alexandria database"}, "values": {"magnetic_order": "antiferromagnetic", "kind_of_order_is_decided_in_this_method": true, "net_moment_μB_per_formula_unit": 0.0, "site_moments_μB": {"Fe": [2.83, -2.83], "Ge3": [0.04, -0.04, 0.0]}, "with_spin_orbit": {"sizes_of_spin_moments_μB": {"Fe": 2.83}}, "without_it_on_the_same_k_points": {"sizes_of_spin_moments_μB": {"Fe": 2.84}}, "list_of_orders": [{"order": "spins opposed in all of the Fe–Fe pairs at 4.14 Å and none at 10.55 Å", "energy_meV_per_magnetic_atom": -32}, {"order": "spins opposed in all of the Fe–Fe pairs at 4.14 Å and half at 10.55 Å", "energy_meV_per_magnetic_atom": -22}, {"order": "the ground state's order (spins opposed in 3/4 of the Fe–Fe pairs at 4.14 Å and none at 10.55 Å)", "energy_meV_per_magnetic_atom": -20}, {"order": "spins opposed in all of the Fe–Fe pairs at 4.14 Å and all at 10.55 Å", "energy_meV_per_magnetic_atom": -17.7}, {"order": "parallel spins", "energy_meV_per_magnetic_atom": 0}]}, "ground_state": {"method": "r²SCAN", "program": "dft", "energy_above_hull_meV_per_atom": 37}, "notes_on_the_results": {"notes": ["By their coarse meshes of k-points, the list's energies can be several meV off.", "Spins are opposed in 3/4 of the Fe–Fe pairs at 4.13 Å and in half at 5.84 Å. The spins form (210) layers 1.8 Å apart, two up and two down.", "This is the lowest state found from nine collinear starts. The list's distances and energies, per Fe, are from rougher runs with fewer k-points, on the structure relaxed from parallel spins. With the two compared states relaxed and with the full k-points, this state lies 45 meV per Fe below parallel spins. The order that is lowest in the list ends 3.1 meV per Fe above this one. The list leaves out further states, from −14.9 up.", "In its magnetic order, a distortion strains the crystal by up to 0.8% and shifts atoms by up to 0.05 Å, which is averaged out in the structure that is given."]}}